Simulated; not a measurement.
{"formula": "Sr6RhAg2", "space_group": "P2_1/c", "property": "electric field gradients and quadrupole couplings", "method": {"name": "r²SCAN", "program": "dft", "known_error": "In our tests on 74 crystals, 83 quadrupole couplings of various elements lay typically 10% from the measured ones, and within 25% four times in five, though small ones can be far off."}, "notes": ["The gradients are for atoms at rest. Vzz is the tensor's principal value of largest size. A coupling is the size of eQVzz/h, for the isotope's tabulated quadrupole moment Q (Stone, IAEA, INDC(NDS)-0833, 2021). A site's number counts its element's sites in the structure's order."], "caution": "Some of these results are doubtful; see the notes after them.", "structure": {"cell": {"a": 7.472, "b": 8.452, "c": 13.216, "beta": 123.96}, "sites": [["Sr", "4e", 0.1072, 0.0381, 0.2463], ["Sr", "4e", 0.2206, 0.6923, 0.0633], ["Sr", "4e", 0.3885, 0.1664, 0.0634], ["Rh", "2a", 0, 0, 0], ["Ag", "4e", 0.295, 0.1151, 0.7436]], "relaxed_in": "r²SCAN", "starting_structure": "a calculated one from the Alexandria database"}, "values": {"sites": {"Sr1": {"Vzz_1e21_V_per_m2": -2.66, "asymmetry": 0.87, "Vzz_axis": "at 41° to its shortest bond (to Rh)", "isotope": "87Sr", "quadrupole_coupling_size_MHz": 19.6, "highest_NQR_line_MHz": 3.06}, "Sr2": {"Vzz_1e21_V_per_m2": -3.69, "asymmetry": 0.71, "Vzz_axis": "at 14° to its shortest bond (to Rh)", "isotope": "87Sr", "quadrupole_coupling_size_MHz": 27.2, "highest_NQR_line_MHz": 4.35}, "Sr3": {"Vzz_1e21_V_per_m2": -2.42, "asymmetry": 0.56, "Vzz_axis": "towards a neighbouring Rh", "isotope": "87Sr", "quadrupole_coupling_size_MHz": 17.9, "highest_NQR_line_MHz": 2.9}, "Rh": {"Vzz_1e21_V_per_m2": 1.13, "asymmetry": 0.65}, "Ag": {"Vzz_1e21_V_per_m2": 3.14, "asymmetry": 0.58}}}, "ground_state": {"method": "r²SCAN", "program": "dft", "energy_above_hull_meV_per_atom": 17, "magnetic_order": "none"}, "notes_on_the_results": {"notes": ["At Rh and Ag, a coarser mesh of k-points may change the gradient by up to a quarter, or by 0.04 × 10²¹ V/m² where it is small.", "Where the asymmetry is near 1, Vzz's sign and axis say little."]}, "run_times": {"this_property": ["r²SCAN single point with electric field gradients, 2 runs (18 atoms): 25 s (140 k-points) and 47 s (280 k-points) on 16 vCPUs (AMD EPYC)."]}}